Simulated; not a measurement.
{"formula": "PrSi2P6", "space_group": "Cmc2_1", "property": "effective masses", "method": {"name": "r²SCAN without spin–orbit coupling or phonons, as the bare bands' conductivity masses, averaged over each edge's carriers at 300 K", "program": "Our DFT code and BoltzTraP2 26.3.1", "known_error": "We have no test with 4f electrons in the core, and in our tests against HSE06 with spin–orbit coupling, r²SCAN's mean masses were 8% off for the electrons of 12 semiconductors and 13% off for the holes of nine, which were mostly too light."}, "notes": ["A carrier's mass is the harmonic mean over directions.", "The distance to the next band is the least at one k-point, among the states within 0.1 eV of the edge.", "Real 4f levels, which are left out, can lie within the gap, and then take the place of a band edge.", "Coordinates of k are in the reciprocal axes of the conventional cell.", "The remaining notes are on the crystal's structure and ground state.", "Pr is calculated as trivalent, with its 4f electrons held in the core, so their moment and levels are left out. Its PAW file is pslibrary's, regenerated with an added f projector that was set by agreement with VASP."], "values": {"electron_mass_mₑ": 0.95, "electron_masses_by_direction_mₑ": {"along a": 0.65, "along c": 0.71, "along b": 4.1}, "electron_density_of_states_mass_mₑ": 1.2, "effective_density_of_conduction_states_at_300_K_per_cm3": 3.3e+19, "conduction_bottom_at": "zone-boundary point k = (0, 1, 0)", "distance_to_the_next_conduction_band_eV": 0.02, "hole_mass_mₑ": 1.8, "hole_masses_by_direction_mₑ": {"along c": 0.84, "along a": 2.4, "along b": 15}, "hole_density_of_states_mass_mₑ": 2.5, "effective_density_of_valence_states_at_300_K_per_cm3": 1e+20, "valence_top_at": "Γ", "distance_to_the_next_valence_band_eV": 0.16}, "structure": {"cell": {"a": 10.157, "b": 28.215, "c": 10.416}, "sites": [["Pr", "4a", 0, 0.0405, 0], ["Pr", "4a", 0, 0.2334, 0.4614], ["Pr", "4a", 0, 0.3111, 0.9858], ["Pr", "4a", 0, 0.4196, 0.5759], ["Si", "8b", 0.1602, 0.0806, 0.3999], ["Si", "8b", 0.1706, 0.4335, 0.2188], ["Si", "8b", 0.1708, 0.1781, 0.191], ["Si", "8b", 0.1765, 0.1656, 0.8582], ["P", "4a", 0, 0.0425, 0.2986], ["P", "4a", 0, 0.0779, 0.7214], ["P", "4a", 0, 0.1562, 0.7235], ["P", "4a", 0, 0.227, 0.176], ["P", "4a", 0, 0.3202, 0.7065], ["P", "4a", 0, 0.3452, 0.372], ["P", "4a", 0, 0.425, 0.9393], ["P", "4a", 0, 0.4685, 0.1153], ["P", "8b", 0.1533, 0.0475, 0.599], ["P", "8b", 0.1542, 0.3541, 0.2255], ["P", "8b", 0.1597, 0.4574, 0.8248], ["P", "8b", 0.1629, 0.2685, 0.689], ["P", "8b", 0.1996, 0.4708, 0.4045], ["P", "8b", 0.2027, 0.1564, 0.3987], ["P", "8b", 0.2035, 0.1224, 0.039], ["P", "8b", 0.2056, 0.2427, 0.8856]], "relaxed_in": "r²SCAN", "starting_structure": "a calculated one from the Materials Project"}, "ground_state": {"method": "r²SCAN", "program": "our DFT code", "energy_above_hull_meV_per_atom": 0, "magnetic_order_without_4f_moments": "none"}, "notes_on_the_results": {"notes": ["The remaining notes are on the crystal's structure and ground state.", "At its size, the gap in r²SCAN is typically 20 to 40% too narrow, by our tests, and can be under half the real one."]}, "run_times": {"this_property": ["Our DFT code, r²SCAN single point with band energies, 7 runs (72 atoms, 15 k-points): from 28 s (bands at 1 k-point) to 13 min (bands at 320 k-points) on 16 vCPUs (AMD EPYC), summing to 40 min.", "BoltzTraP2, band interpolation and Boltzmann transport (72 atoms, 11 bands, 394 irreducible k-points): 7 s on 4 vCPUs (AMD EPYC).", "Together these used 11 vCPU-hours."]}}